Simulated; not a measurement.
{"formula": "NaGaSi3O8", "space_group": "P-1", "property": "band gap", "method": {"name": "HSE06, without phonons or spin–orbit coupling, but for the values that name the coupling", "program": "dft"}, "notes": ["HSE06's band edges were sought on its k-mesh, at points where the ground state's bands lie at or near their edges, and where its own levels pointed to a narrower gap. So a place that symmetry doesn't fix is usually taken from those bands, and is only rough.", "Coordinates of k are in the reciprocal axes of the conventional cell."], "values": {"band_gap_eV": 6.48, "gap_type": "indirect, but nearly direct", "valence_top_at": "near k = (0.28, 0.17, −0.37)", "conduction_bottom_at": "Γ", "least_direct_gap_eV": 6.5, "least_direct_gap_at": "Γ", "band_gap_with_spin_orbit_eV": 6.48}, "structure": {"cell": {"a": 7.222, "b": 7.425, "c": 7.787, "alpha": 115.39, "beta": 107.29, "gamma": 100.45}, "sites": [["Na", "2i", 0.1463, 0.2767, 0.249], ["Ga", "2i", 0.2043, 0.8406, 0.18], ["Si", "2i", 0.2424, 0.1797, 0.823], ["Si", "2i", 0.3098, 0.5833, 0.8016], ["Si", "2i", 0.3606, 0.7904, 0.5565], ["O", "2i", 0.0428, 0.1135, 0.8648], ["O", "2i", 0.181, 0.7085, 0.9113], ["O", "2i", 0.2247, 0.3322, 0.7243], ["O", "2i", 0.2666, 0.9702, 0.6609], ["O", "2i", 0.2654, 0.6896, 0.3063], ["O", "2i", 0.2792, 0.5894, 0.5878], ["O", "2i", 0.3897, 0.1149, 0.3302], ["O", "2i", 0.444, 0.3093, 0.0469]], "relaxed_in": "r²SCAN", "starting_structure": "a calculated one from the Open Quantum Materials Database"}, "ground_state": {"method": "r²SCAN", "program": "dft", "energy_above_hull_meV_per_atom": 1, "band_gap_eV": 5.28, "magnetic_order": "none"}, "notes_on_the_results": {"notes": ["Spin–orbit coupling doesn't change the gap in r²SCAN on this structure, and so is taken not to change HSE06's."], "on_the_method": {"known_error": "In our tests on 19 crystals other than halides to which it gave over 6 eV, HSE06 missed the measured gap, mostly an edge of absorption, by 0.65 eV on average, and was usually too narrow."}}, "run_times": {"this_property": ["HSE06 single point with band energies (26 atoms, 3×3×3 k-mesh, bands at 8 k-points): 25 s on 16 vCPUs (AMD EPYC).", "r²SCAN+SOC single point with band energies (26 atoms, 36 k-points, with a search for the band edges over many further k-points): 17 s on 16 vCPUs (AMD EPYC).", "Together these used 11 vCPU-minutes.", "Of these, the runs added for a study of the band edges with spin–orbit coupling (methods run: r²SCAN+SOC) used 4.5 vCPU-minutes.", "A calculation may also rest on runs that weren't added for it."]}}